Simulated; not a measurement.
{"material": "amorphous SiO₂/largely crystalline HfO₂ with an oxide layer of 75% Ba and 25% Dy", "family": "dipole layers between amorphous silica and largely crystalline hafnia", "design": {"dopant": "Ba", "codopant": "Dy", "share": 25}, "added_cations_1e14_per_cm2": {"Ba": 5.44, "Dy": 1.81}, "method": "Learned potentials made this structure. NEP89 quenched the two films, and PET-MAD relaxed them, and then, with every mass set to 25 u, melted the middle of the stack at 5000 K, held it at 3200 K for 4.5 ps, cooled it to 1400 K in 9 ps and then to 100 K, and relaxed it. r²SCAN in our DFT code at 500 eV (PAW, Γ point, dipole correction) then relaxed it for up to 12 steps, towards 0.12 eV/Å. Atoms tagged 0 stayed where the potentials put them, and those tagged 2 moved as one body. The undoped stacks' and crystalline oxides' values were calculated beforehand in our DFT code, with the same PAW files. A threshold shift is the vacuum step of a blank, which is the same stack with a layer of HfO₂, less this stack's. The learned potential is poor for open 4f shells, so it melted Y in place of Dy, and only the DFT relaxation tells the two apart. There Dy is trivalent, with its 4f electrons held in the core, so their levels are left out of the gap.", "check_against_measurements": "This method missed its check: for six elements, differences between mean shifts were 0.32 V off, where 0.25 was allowed and predicting no change gives 0.44. That supports a large change's direction, and not its size. The other quantities are unchecked. No measured shift was compared for Ba. Measured with Dy alone, in other stacks: about −0.25 V from a 1 nm cap, of which an unknown share reached the interface (Van Elshocht et al., Journal of Vacuum Science and Technology B 27, 209, 2009).", "limits": "There is no silicon channel, gate metal or fixed charge, and the layer was put at the interface by hand. The potentials have no explicit long-range electrostatics. PET-MAD's energies favour large dipoles more than r²SCAN's do, so it probably exaggerates differences between layers. The slab's free faces can set its gap. The melt's height is fixed by an assumed volume for each oxide, which the added thickness mostly repeats.", "note": "This is one small glass. Its step scatters from glass to glass by 0.6 to 1.2 V, depending on the layer, so only the mean of many is a prediction. A state's shares are as our DFT code divides it among the atoms, and another division would give other shares.", "caution": "Some of these results are doubtful; see the notes after them.", "zero_of_the_shifts": "The blank only adds HfO₂ to HfO₂, which should shift nothing, yet its vacuum step lies 0.26 ± 0.05 V from that of the stack with no layer, for an unknown cause. So the zero of these shifts is unsure by about that much, and those from the blank were mostly more negative than the measured ones.", "threshold_shift_of_all_cells_V": {"mean": -1.202, "standard_error": 0.08, "cells": 128, "mean_from_the_stack_with_no_layer": -0.937}, "r2SCAN": {"vacuum_step_hafnia_less_silica_eV": -0.457, "slab_gap_eV": 4.182, "highest_filled_state_shares": {"Si": 0.01, "O": 0.94, "Hf": 0.04, "Ba": 0.02, "Dy": 0.0}, "lowest_empty_state_shares": {"Si": 0.0, "O": 0.41, "Hf": 0.58, "Ba": 0.0, "Dy": 0.0}, "threshold_shift_V": -1.518, "largest_force_left_eV_per_angstrom": 0.534, "dopants": {"Ba": {"effective_coordination_number": 5.41, "oxygen_bond_angstrom": 2.73, "share_of_its_oxygens_on_Si": 0.7, "share_of_its_oxygens_on_Hf": 0.37}, "Dy": {"effective_coordination_number": 5.59, "oxygen_bond_angstrom": 2.296, "share_of_its_oxygens_on_Si": 0.45, "share_of_its_oxygens_on_Hf": 0.64}}, "Si_O_Si_bridges": 40, "oxygens_on_one_Si": 16, "O_O_bonds": 0}, "structure_from_the_learned_potentials": {"cell_angstrom": [10.5, 10.5, 30.0], "elements": "Si Si O O O Si O Si Si O O Si O O Si O O O O O O Si O O Si Si Si Si O O O Si O O O O Si O Si O O O O O Si O O O Si O O Si O Si O O Si O O O Si O Si O O O O O Si O Si O O O O Hf O Hf O Hf O O Hf O Hf Hf O O Hf O O O Hf O Hf O Hf O O O Hf O Hf O Hf Hf O Hf O O O O O O O O O O O O Hf O O O O Hf Hf O O Hf O O O Hf Hf Hf O Hf O O Hf O O O O Ba O Ba O O Ba O O Dy Ba O O Ba Dy O Ba", "tags": "01101100010001111011011010111101100111011111110010010011101000001100010021211111222212222112121221111122111221211121212122121212122221222111221111111111111111111", "positions_angstrom": [[5.265, 9.789, 6.451], [7.512, 5.795, 9.496], [1.929, 7.836, 17.098], [4.364, 3.748, 6.856], [8.897, 2.574, 10.02], [0.666, 5.222, 12.481], [2.082, 4.79, 7.506], [4.171, 7.804, 8.464], [0.012, 1.104, 7.178], [5.508, 10.409, 10.757], [4.382, 6.175, 8.183], [0.307, 8.926, 6.186], [2.952, 1.602, 7.661], [10.392, 10.103, 14.692], [9.715, 7.849, 11.579], [3.598, 1.271, 14.084], [6.826, 5.393, 12.698], [5.263, 8.869, 7.828], [10.389, 3.983, 11.758], [0.287, 6.644, 11.738], [6.665, 4.502, 8.976], [4.018, 9.909, 10.635], [1.774, 2.912, 9.414], [0.81, 10.486, 6.289], [10.267, 10.48, 13.152], [8.231, 9.89, 6.423], [3.073, 6.644, 17.047], [6.795, 6.923, 12.079], [2.268, 5.013, 12.036], [1.111, 0.909, 12.826], [0.596, 0.721, 8.676], [6.14, 3.921, 12.734], [3.499, 1.641, 18.506], [3.448, 6.298, 5.815], [4.139, 8.991, 5.525], [8.285, 7.59, 12.302], [2.73, 1.012, 12.786], [6.286, 3.15, 11.266], [2.056, 1.378, 8.994], [3.322, 10.028, 12.168], [9.35, 8.262, 10.012], [8.902, 0.737, 12.761], [6.597, 6.794, 10.421], [4.502, 4.219, 12.918], [9.565, 3.948, 10.319], [2.992, 2.339, 11.802], [1.498, 8.148, 5.395], [10.365, 4.466, 8.982], [3.482, 0.266, 17.552], [6.758, 9.815, 5.764], [2.825, 8.132, 7.606], [5.625, 3.583, 9.832], [8.307, 6.558, 8.275], [2.994, 7.885, 5.998], [3.915, 8.351, 9.996], [2.916, 0.34, 9.85], [3.409, 3.891, 11.712], [8.932, 0.849, 6.814], [8.585, 5.237, 10.549], [9.318, 9.075, 5.497], [3.603, 5.219, 7.076], [0.397, 2.699, 7.067], [4.455, 2.186, 7.462], [5.073, 0.924, 6.625], [4.191, 4.234, 10.31], [0.477, 5.262, 14.056], [5.297, 2.321, 8.861], [10.45, 8.149, 7.604], [1.056, 3.74, 8.176], [5.681, 7.797, 12.807], [9.045, 8.014, 8.434], [8.076, 9.159, 7.856], [2.098, 5.634, 24.545], [0.408, 4.322, 18.996], [9.094, 5.634, 24.542], [8.974, 8.33, 19.192], [8.944, 1.584, 16.893], [3.69, 5.638, 20.374], [0.276, 7.003, 18.928], [3.904, 0.461, 20.491], [9.087, 2.825, 24.601], [2.093, 0.384, 24.551], [0.345, 1.676, 24.179], [0.349, 0.422, 22.596], [6.927, 0.869, 17.13], [9.101, 9.513, 23.082], [9.099, 0.386, 24.553], [0.344, 3.149, 22.793], [3.846, 6.924, 24.178], [2.092, 1.718, 20.732], [2.111, 9.663, 20.931], [5.596, 8.074, 24.605], [7.388, 0.573, 20.438], [5.592, 0.384, 24.538], [1.965, 8.318, 19.249], [7.354, 0.417, 22.595], [2.097, 4.262, 23.074], [9.173, 1.72, 20.497], [2.123, 4.415, 20.912], [0.501, 1.805, 18.637], [5.78, 3.288, 19.024], [9.17, 6.998, 20.776], [9.091, 4.26, 23.076], [7.332, 5.67, 22.595], [0.285, 5.718, 20.516], [2.039, 3.033, 19.269], [7.379, 1.955, 18.913], [5.589, 4.264, 23.078], [2.098, 2.826, 24.602], [7.256, 7.217, 19.14], [2.096, 8.076, 24.603], [0.314, 9.607, 18.988], [7.538, 9.962, 18.646], [5.6, 4.906, 20.783], [7.35, 8.395, 22.793], [7.26, 10.207, 15.63], [5.591, 5.632, 24.556], [9.011, 9.712, 20.891], [3.834, 0.415, 22.59], [5.843, 2.706, 17.096], [5.597, 9.506, 23.074], [5.589, 2.824, 24.602], [4.189, 6.837, 15.904], [3.847, 8.391, 22.785], [5.585, 9.86, 20.954], [3.841, 1.675, 24.171], [9.214, 3.027, 18.4], [3.843, 3.138, 22.777], [7.481, 4.412, 18.933], [7.345, 6.924, 24.179], [0.349, 8.395, 22.783], [0.35, 5.672, 22.59], [7.339, 3.144, 22.783], [0.296, 0.599, 20.443], [0.349, 6.928, 24.173], [2.098, 9.512, 23.076], [3.85, 5.668, 22.594], [7.554, 5.735, 20.459], [2.149, 0.254, 16.695], [3.828, 4.141, 18.986], [7.342, 1.678, 24.174], [9.101, 8.074, 24.605], [2.108, 6.935, 20.704], [4.949, 0.085, 16.899], [6.649, 2.984, 13.898], [7.99, 0.435, 10.236], [9.402, 4.305, 16.837], [3.925, 3.299, 15.581], [9.139, 4.501, 20.987], [10.441, 9.144, 12.19], [6.415, 8.011, 16.819], [3.5, 9.676, 18.82], [9.298, 8.124, 17.154], [0.109, 6.11, 16.889], [6.154, 0.211, 13.46], [5.441, 1.868, 20.446], [2.222, 5.275, 16.809], [3.3, 7.415, 13.461], [10.471, 10.267, 16.775], [3.653, 6.82, 18.633], [9.214, 3.025, 14.508]]}, "structure_after_r2SCAN": {"cell_angstrom": [10.5, 10.5, 30.0], "elements": "Si Si O O O Si O Si Si O O Si O O Si O O O O O O Si O O Si Si Si Si O O O Si O O O O Si O Si O O O O O Si O O O Si O O Si O Si O O Si O O O Si O Si O O O O O Si O Si O O O O Hf O Hf O Hf O O Hf O Hf Hf O O Hf O O O Hf O Hf O Hf O O O Hf O Hf O Hf Hf O Hf O O O O O O O O O O O O Hf O O O O Hf Hf O O Hf O O O Hf Hf Hf O Hf O O Hf O O O O Ba O Ba O O Ba O O Dy Ba O O Ba Dy O Ba", "tags": "01101100010001111011011010111101100111011111110010010011101000001100010021211111222212222112121221111122111221211121212122121212122221222111221111111111111111111", "positions_angstrom": [[5.265, 9.789, 6.451], [7.529, 5.782, 9.507], [2.389, 7.021, 16.692], [4.364, 3.748, 6.856], [8.995, 2.513, 10.105], [0.768, 5.177, 12.504], [2.082, 4.79, 7.506], [4.171, 7.804, 8.464], [0.012, 1.104, 7.178], [5.531, 10.382, 10.772], [4.382, 6.175, 8.183], [0.307, 8.926, 6.186], [2.952, 1.602, 7.661], [10.904, 9.438, 14.44], [9.778, 7.772, 11.534], [3.679, 1.047, 14.099], [6.93, 5.372, 12.731], [5.263, 8.869, 7.828], [10.448, 3.97, 11.765], [0.326, 6.569, 11.765], [6.665, 4.502, 8.976], [4.032, 9.888, 10.622], [1.777, 2.911, 9.412], [0.81, 10.486, 6.289], [10.478, 10.192, 13.11], [8.231, 9.89, 6.423], [3.497, 5.802, 16.769], [6.84, 6.905, 12.121], [2.342, 4.936, 12.112], [1.164, 0.843, 12.904], [0.596, 0.721, 8.676], [6.277, 3.88, 12.697], [3.847, 0.808, 17.938], [3.448, 6.298, 5.815], [4.139, 8.991, 5.525], [8.36, 7.571, 12.306], [2.792, 0.945, 12.791], [6.4, 3.139, 11.217], [2.056, 1.378, 8.994], [3.313, 9.988, 12.123], [9.332, 8.186, 9.999], [9.049, 0.422, 12.922], [6.632, 6.772, 10.463], [4.649, 4.074, 12.91], [9.613, 3.926, 10.34], [3.016, 2.303, 11.869], [1.498, 8.148, 5.395], [10.365, 4.466, 8.982], [3.886, -0.603, 17.106], [6.758, 9.815, 5.764], [2.825, 8.132, 7.606], [5.648, 3.569, 9.836], [8.307, 6.558, 8.275], [2.994, 7.885, 5.998], [3.93, 8.352, 9.976], [2.947, 0.349, 9.834], [3.488, 3.852, 11.774], [8.932, 0.849, 6.814], [8.602, 5.192, 10.545], [9.318, 9.075, 5.497], [3.603, 5.219, 7.076], [0.397, 2.699, 7.067], [4.455, 2.186, 7.462], [5.073, 0.924, 6.625], [4.221, 4.188, 10.344], [0.529, 5.171, 14.087], [5.297, 2.321, 8.861], [10.45, 8.149, 7.604], [1.056, 3.74, 8.176], [5.768, 7.771, 12.905], [9.045, 8.014, 8.434], [8.076, 9.159, 7.856], [2.514, 4.678, 24.166], [0.834, 3.353, 18.709], [9.51, 4.678, 24.163], [9.392, 7.427, 18.817], [9.302, 0.874, 16.583], [4.082, 4.722, 20.037], [0.709, 6.128, 18.551], [4.329, -0.491, 20.125], [9.503, 1.868, 24.222], [2.509, -0.573, 24.172], [0.761, 0.719, 23.8], [0.765, -0.534, 22.216], [7.385, 0.017, 16.834], [9.516, 8.557, 22.703], [9.515, -0.571, 24.174], [0.76, 2.192, 22.414], [4.262, 5.968, 23.798], [2.538, 0.78, 20.306], [2.538, 8.717, 20.564], [6.011, 7.118, 24.225], [7.83, -0.358, 20.09], [6.007, -0.573, 24.159], [2.369, 7.421, 18.917], [7.77, -0.54, 22.216], [2.513, 3.305, 22.695], [9.62, 0.792, 20.177], [2.563, 3.472, 20.538], [0.912, 0.869, 18.208], [6.182, 2.395, 18.7], [9.586, 6.082, 20.397], [9.507, 3.303, 22.696], [7.748, 4.714, 22.216], [0.7, 4.812, 20.141], [2.466, 2.111, 18.852], [7.789, 1.093, 18.668], [6.005, 3.308, 22.699], [2.514, 1.87, 24.223], [7.707, 6.316, 18.697], [2.512, 7.12, 24.224], [0.743, 8.726, 18.632], [8.008, 9.093, 18.274], [6.012, 3.963, 20.408], [7.766, 7.438, 22.413], [7.747, 9.465, 15.287], [6.007, 4.676, 24.177], [9.425, 8.777, 20.517], [4.25, -0.542, 22.211], [6.294, 1.794, 16.775], [6.013, 8.549, 22.695], [6.004, 1.868, 24.223], [4.685, 5.943, 15.718], [4.263, 7.434, 22.406], [6.01, 8.916, 20.569], [4.257, 0.718, 23.792], [9.601, 2.267, 18.108], [4.259, 2.182, 22.398], [7.858, 3.544, 18.54], [7.761, 5.967, 23.8], [0.765, 7.438, 22.403], [0.766, 4.715, 22.211], [7.754, 2.188, 22.404], [0.728, -0.303, 20.081], [0.765, 5.972, 23.794], [2.514, 8.556, 22.697], [4.266, 4.711, 22.214], [7.952, 4.856, 20.07], [2.591, -0.8, 16.186], [4.245, 3.271, 18.586], [7.757, 0.721, 23.794], [9.517, 7.118, 24.226], [2.49, 6.014, 20.381], [5.318, -0.831, 16.37], [6.839, 2.926, 13.825], [8.064, 0.372, 10.319], [9.8, 3.632, 16.603], [4.519, 2.999, 15.433], [9.515, 3.579, 20.569], [10.587, 9.108, 11.896], [7.04, 7.136, 16.139], [3.88, 8.846, 18.407], [9.75, 7.366, 16.768], [0.508, 5.444, 16.379], [6.251, -0.112, 13.484], [5.755, 0.944, 20.049], [2.583, 4.473, 16.553], [3.191, 8.067, 14.261], [10.818, 9.622, 16.561], [3.996, 5.98, 18.359], [9.398, 2.702, 14.259]]}, "notes_on_the_results": {"known_limit": "Where our DFT code holds a lanthanide's 4f shell in the core, it uses pslibrary's PAW files with an added f projector. That projector was set by agreement with VASP, so a repeat in VASP isn't wholly independent. "}, "run_times": ["melt and quench of 2 cells with the learned potential PET-MAD, 64 runs (161 atoms): 2,192 to 5,043 s each on 4 vCPUs (AMD EPYC, Intel Xeon).", "r²SCAN relaxation in our DFT code, 128 runs (161 atoms): 113 to 1,314 s each on 16 vCPUs (AMD EPYC, Intel Xeon).", "HSE06 single point in our DFT code, 4 runs (161 atoms): 537 to 1,134 s each on 16 vCPUs (AMD EPYC, Intel Xeon)."]}